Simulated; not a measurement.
{"formula": "Zr10MnBi5", "space_group": "I422", "property": "relaxed structure and formation energy", "method": {"name": "r²SCAN", "program": "dft", "known_error": "On magnetic metals in our tests, it missed measured formation enthalpies by 0.08 eV per atom and volumes by 2% on average. Its competing phases and elements may have used any of our builds. Put on one zero, their energies agreed within 0.13 meV per atom in nine of ten, but about one magnetic run in fifty ended in another state."}, "notes": ["A learned potential took the relaxation's first steps, and DFT finished it. No distortion of lower symmetry was looked for, except any that an order of spins or orbitals brings, so the crystal may be unstable against one.", "The values with spin–orbit coupling rest on a further run, with no atom moved and the spins started along c. All the others leave it out. In our tests on four compounds of Pb, formation energies lay 0.12 eV per atom below measured enthalpies on average without the coupling, and 0.03 below with it.", "The hull is built from a list of measured and predicted phases of these elements, in the same method. Most of those were relaxed by a learned potential and then loosely by DFT, which in a few left the potential's cell as it was.", "In our tests the cohesive energies of 22 transition metals missed by 0.4 eV per atom on average, and a compound carries its elements' errors in proportion.", "Without spin–orbit coupling, which lowers free atoms of Tl, Pb, Bi and Po, the cohesive energy is too high.", "The states at the Fermi level are averaged over about 0.1 eV.", "A label such as Zr1 counts that element's sites, in the structure's order.", "The formation energy is relative to ω-Zr (lower in r²SCAN than its usual form), antiferromagnetic δ-Mn (lower in r²SCAN than its usual form) and rhombohedral Bi.", "Our list of phases has no other structure of this formula, so none was compared.", "r²SCAN can give a metal moments that are too large, or that the real one lacks, and can choose the wrong order."], "structure": {"cell": {"a": 11.385, "c": 5.659}, "sites": [["Zr", "4c", 0, 0.5, 0], ["Zr", "16k", 0.076, 0.2181, 0.2391], ["Mn", "2a", 0, 0, 0], ["Bi", "2b", 0, 0, 0.5], ["Bi", "8j", 0.1644, 0.6644, 0.25]], "relaxed_in": "r²SCAN", "before_relaxation": {"source": "a calculated one, made by putting other elements into a structure from the Materials Project or the Crystallography Open Database and relaxing it with the learned potential PET-OMat", "space_group": "I422", "cell": {"a": 11.381, "c": 5.709}, "sites": [["Zr", "4c", 0, 0.5, 0], ["Zr", "16k", 0.0747, 0.216, 0.2335], ["Mn", "2a", 0, 0, 0], ["Bi", "2b", 0, 0, 0.5], ["Bi", "8j", 0.1643, 0.6643, 0.25]]}}, "values": {"formation_energy_eV_per_atom": -0.418, "energy_above_hull_meV_per_atom": 0, "cohesive_energy_eV_per_atom": 4.89, "band_gap_eV": 0.0, "states_at_fermi_level_per_eV_per_atom": 0.71, "unenhanced_sommerfeld_coefficient_mJ_per_K2_per_mol_of_atoms": 1.67, "density_g_per_cm3": 9.11, "volume_Å3_per_atom": 22.92, "magnetic_order": "antiferromagnetic", "kind_of_order_is_decided_in_this_method": true, "net_moment_μB_per_formula_unit": 0.0, "formation_energy_with_spin_orbit_eV_per_atom": -0.384, "band_gap_with_spin_orbit_eV": 0.0, "states_at_fermi_level_with_spin_orbit_per_eV_per_atom": 0.71, "dimensions_of_bonding": 3, "is_polar": false, "nearest_neighbours_Å": {"Mn–Bi": 2.83, "Zr–Zr": 2.83, "Zr–Mn": 2.96, "Zr–Bi": 3.0}, "neighbours": {"Zr1": "10 Zr (2 at 2.83, 4 at 3.59 and 4 at 3.64 Å) and 4 Bi at 3.00 Å", "Zr2": "1 Mn at 2.96 Å, 5 Bi at 3.02 to 3.34 Å and 9 Zr at 3.21 to 3.74 Å", "Mn": "2 Bi at 2.83 Å and 8 Zr at 2.96 Å", "Bi1": "2 Mn at 2.83 Å and 8 Zr at 3.02 Å", "Bi2": "10 Zr at 3.00 to 3.34 Å"}, "shortest_distances_of_other_pairs_Å": {"Bi–Bi": 3.95}, "lowest_mixture_of_other_formulas": [{"formula": "Zr2Bi", "space_group": "I4/mmm", "share_of_atoms": 0.562, "formation_energy_eV_per_atom": -0.416, "structure_is_by_analogy": true}, {"formula": "Zr4MnBi2", "space_group": "I4/mcm", "share_of_atoms": 0.438, "formation_energy_eV_per_atom": -0.409, "structure_is_by_analogy": true}], "energy_above_that_mixture_meV_per_atom": -5}, "run_times": {"relaxation_and_ground_state": ["The learned potential PET-OMat, first guess at the structure, which DFT may not use (16 atoms): 12 s on 4 vCPUs (AMD EPYC).", "r²SCAN single point, 3 runs (spin-polarised): from 34 s (16 atoms, 24 k-points) to 6.0 min (32 atoms, 96 k-points, light settings) on 4 vCPUs (Intel Xeon 6975P-C), summing to 7.5 min.", "r²SCAN single point, 5 runs (spin-polarised): from 18 s (16 atoms, 160 k-points, light settings) to 1.9 min (32 atoms, 160 k-points) on 16 vCPUs, summing to 5.0 min.", "r²SCAN relaxation (16 atoms, 160 k-points, spin-polarised, 5 steps): 6 s on one H100 GPU.", "r²SCAN single point with band energies (32 atoms, 160 k-points, bands at 42 k-points, spin-polarised): 3.7 min on 16 vCPUs (AMD EPYC).", "r²SCAN single point with density of states (32 atoms, 45 k-points, 360-point k-mesh for the density of states, spin-polarised): 2.8 min on 4 vCPUs (Intel Xeon 6975P-C).", "r²SCAN+SOC single point with density of states (32 atoms, 45 k-points, 360-point k-mesh for the density of states): 2.3 min on 16 vCPUs (AMD EPYC).", "Together these used 3.6 vCPU-hours and 6 s of an H100."]}}